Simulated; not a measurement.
{"formula": "CaAu2Ge2", "space_group": "I4/mmm", "property": "Mössbauer parameters", "of": {"nucleus": "197Au"}, "method": {"name": "r²SCAN", "program": "dft", "known_error": "Those of linear gold(I) were 11 to 38% too small, and those of square-planar gold(III) up to 1.9 mm/s off, most of all where the measured one is near zero."}, "notes": ["Spin–orbit coupling is left out, which can move the gradients at and beside Au. In our tests it moved some heavy elements' by next to nothing, and Bi's in Bi₂Se₃ by over half."], "structure": {"cell": {"a": 4.451, "c": 10.326}, "sites": [["Ca", "2a", 0, 0, 0], ["Au", "4d", 0, 0.5, 0.25], ["Ge", "4e", 0, 0, 0.3822]], "relaxed_in": "r²SCAN", "starting_structure": "a calculated one from the Alexandria database"}, "values": {"sites": {"Au": {"isomer_shift_mm_per_s": null, "quadrupole_splitting_mm_per_s": -0.39, "Vzz_1e21_V_per_m2": -3.64, "asymmetry": 0, "Vzz_axis": "along c"}}}, "ground_state": {"method": "r²SCAN", "program": "dft", "energy_above_hull_meV_per_atom": 39, "magnetic_order": "none"}, "notes_on_the_results": {"notes": ["The parameters are for atoms at rest. Velocities are for the γ ray of 77.3 keV. The splitting has the sign of eQVzz, for the ground level's tabulated quadrupole moment Q of +547 mb (Stone, IAEA, INDC(NDS)-0833, 2021).", "At Au the isomer shift comes out as +2.02 mm/s.", "By Löwdin's projections in the DFT code, Au's d orbitals hold 9.63 electrons, and dxy + dx²−y² − (dxz + dyz)/2 − dz² is +0.02, with z along the axis of Vzz. These counts move charge from anions to cations, so they compare only between sites with like neighbours, and to about 0.03 electron. A positive imbalance makes Vzz more positive, but uneven p orbitals, which aren't counted, often outweigh it.", "The isomer shift is against a source in Pt, from the density at the nucleus by a straight line that is fitted to the measured shifts of 12 sites. It misses those by nearly a fifth of their range, so the shift isn't given as a value.", "The remaining notes are on the crystal's structure and ground state.", "The crystal's relaxation began in space group C2/m with 5 atoms in the primitive cell, and ended within 0.03 Å of the higher symmetry of space group I4/mmm."]}, "run_times": {"this_property": ["r²SCAN single point with electric field gradients (5 atoms, 3,888 k-points): 2.5 min on 4 vCPUs (Intel Xeon).", "r²SCAN single point with electric field gradients on a coarser k-mesh as a check (5 atoms, 1,800 k-points): 77 s on 4 vCPUs (Intel Xeon).", "r²SCAN single point (5 atoms, 864 k-points): 37 s on 4 vCPUs (Intel Xeon).", "Together these used 17 vCPU-minutes."]}}